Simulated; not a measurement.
{"material": "Ni(111) on Ta₂C(01−11) (anti-CdI₂ structure)", "family": "metal films on ceramics with which they would react", "design": {"metal": "Ni(111)", "substrate": "Ta2C(01-11)"}, "interface": "Ni(111) on Ta₂C(01−11) (anti-CdI₂ structure)", "metal_structure": "fcc", "model": "A clean film on a clean face, at 0 K. It is strained to a common cell with at least six of its atoms to a layer, and never to a smaller one or a multiple of that, even where the two lattices match, so it usually meets the face at many different sites. The work of adhesion is the work to part them, or twice the metal's surface energy if that is less. The contact angle follows from it by the Young–Dupré equation.", "method": "r²SCAN+rVV10 with PAW at 450 eV, in the DFT code. The learned potential PET-MAD searched for the face's reconstruction and the film's placing, and DFT relaxed the lowest that it found, with the ceramic's lower half held and the film's outer layers rigid. There is no dipole correction. Each material's crystal and surface energy, and an insulator's band edges, were calculated once beforehand, and aren't among this design's timed runs.", "check_against_measurements": {"summary": "This method failed its check. On 45 pairs that would react, changes in the work of adhesion were 1.3 J/m² from those of liquid drops, mostly read at second hand, where 0.45 was allowed and predicting none gives 0.94. Under half of the large changes had the right sign. The drops' works were divided by 0.78, for temperature. A real drop lies on the products of its reaction, while this film lies on the unreacted crystal. The angle was not scored, and the height and any barrier are unchecked.", "properties": {}}, "warnings": ["The pair was screened for reactions by a potential with no spin, which can miss this metal's."], "work_of_adhesion_J_per_m2": 4.29, "work_to_part_J_per_m2": 4.29, "work_to_part_before_sides_relax_J_per_m2": 4.77, "work_to_part_by_PET_MAD_J_per_m2": 4.15, "given_back_as_sides_relax_J_per_m2": {"film": 0.33, "ceramic": 0.14}, "contact_angle_degrees": 43, "metal_surface_energy_J_per_m2": 2.47, "ceramic_surface_energy_mean_of_both_faces_J_per_m2": 3.0, "first_layer_above_highest_ceramic_atom_angstrom": 2.01, "first_layer_to_nearest_ceramic_atom": {"Ni–Ta": {"least_angstrom": 2.37, "mean_angstrom": 2.53, "film_atoms": 14, "film_atoms_near_the_least": 14, "near_means_within_angstrom": 0.35}, "Ni–C": {"least_angstrom": 2.06, "mean_angstrom": 2.82, "film_atoms": 14, "film_atoms_near_the_least": 4, "near_means_within_angstrom": 0.35}}, "in_the_top_angstrom_of_a_cell_of_the_bare_face": "1 C and 2 Ta", "area_angstrom2": 69.7, "film_principal_strains": [0.0002, -0.0431], "angle_as_laid_between_film_shortest_in_plane_bond_and_face_shortest_repeat_degrees": 19.9, "k_mesh": [4, 2, 1], "crystals": ["Ta₂C is indexed in P-3m1, with a = 3.103 Å, c = 4.933 Å, as DFT relaxed it. It started from the Crystallography Open Database's entry 8101059, which PET-MAD relaxed first."], "structure_relaxed_by_PET_MAD": {"cell_angstrom": [[-6.206, 0.0, 0.0], [0.0, -11.234, 0.0], [0.0, 0.0, 26.503]], "elements": ["Ta", "Ta", "Ta", "Ta", "C", "C", "C", "C", "Ta", "Ta", "Ta", "Ta", "Ta", "Ta", "Ta", "Ta", "C", "C", "C", "C", "Ta", "Ta", "Ta", "Ta", "Ta", "Ta", "Ta", "Ta", "C", "C", "C", "C", "Ta", "Ta", "Ta", "Ta", "Ta", "Ta", "Ta", "Ta", "C", "C", "C", "C", "Ta", "Ta", "Ta", "Ta", "Ni", "Ni", "Ni", "Ni", "Ni", "Ni", "Ni", "Ni", "Ni", "Ni", "Ni", "Ni", "Ni", "Ni", "Ni", "Ni", "Ni", "Ni", "Ni", "Ni", "Ni", "Ni", "Ni", "Ni", "Ni", "Ni", "Ni", "Ni", "Ni", "Ni", "Ni", "Ni", "Ni", "Ni", "Ni", "Ni", "Ni", "Ni", "Ni", "Ni", "Ni", "Ni", "Ni", "Ni", "Ni", "Ni", "Ni", "Ni", "Ni", "Ni", "Ni", "Ni", "Ni", "Ni", "Ni", "Ni"], "positions_angstrom": [[-3.102, -4.563, 5.564], [-6.205, -4.563, 5.564], [-1.551, -10.181, 5.564], [-4.654, -10.181, 5.564], [-4.654, -3.072, 5.5], [-1.551, -3.072, 5.5], [-3.103, -8.689, 5.5], [-6.205, -8.689, 5.5], [-3.103, -1.592, 5.847], [-6.206, -1.592, 5.847], [-1.551, -7.21, 5.847], [-4.654, -7.21, 5.847], [-4.654, -3.292, 7.819], [-1.552, -3.292, 7.819], [-3.103, -8.91, 7.819], [-0.0, -8.91, 7.819], [-3.103, -1.761, 7.987], [-0.0, -1.761, 7.987], [-1.551, -7.378, 7.987], [-4.654, -7.378, 7.987], [-4.654, -0.232, 8.174], [-1.551, -0.232, 8.174], [-3.103, -5.849, 8.174], [0.0, -5.849, 8.174], [-3.108, -1.996, 10.162], [-0.002, -2.003, 10.183], [-1.548, -7.605, 10.173], [-4.66, -7.617, 10.191], [-4.662, -0.47, 10.381], [-1.552, -0.468, 10.364], [-3.103, -6.084, 10.378], [0.002, -6.09, 10.404], [-4.661, -4.571, 10.527], [-1.541, -4.574, 10.537], [-3.112, -10.189, 10.522], [-6.212, -10.181, 10.52], [-4.654, -0.667, 12.58], [-1.547, -0.658, 12.553], [-3.122, -6.28, 12.577], [-6.214, -6.303, 12.661], [-4.637, -4.746, 12.714], [-1.537, -4.747, 12.756], [-3.117, -10.402, 12.742], [-0.021, -10.39, 12.738], [-3.075, -3.264, 12.777], [0.005, -3.271, 12.918], [-1.56, -8.888, 12.795], [-4.662, -8.902, 12.876], [-6.578, -8.083, 14.857], [-10.616, -7.25, 14.788], [-8.352, -6.538, 14.877], [-7.032, -10.518, 14.749], [-4.877, -9.736, 15.15], [-8.89, -8.872, 14.98], [-7.585, -13.005, 14.803], [-5.386, -12.16, 14.975], [-9.319, -11.262, 14.652], [-7.952, -15.408, 14.788], [-5.765, -14.524, 15.245], [-9.834, -13.635, 14.942], [-6.173, -16.922, 15.121], [-10.25, -16.094, 14.682], [-8.039, -7.806, 16.973], [-5.818, -7.038, 17.003], [-9.818, -6.197, 16.882], [-8.499, -10.237, 16.896], [-6.305, -9.426, 16.985], [-10.257, -8.596, 17.02], [-8.93, -12.607, 16.918], [-6.741, -11.823, 16.933], [-10.7, -11.053, 17.014], [-9.397, -15.045, 16.871], [-7.21, -14.235, 17.016], [-4.935, -13.405, 17.074], [-7.621, -16.628, 16.983], [-5.369, -15.862, 17.079], [-9.426, -7.524, 19.002], [-7.21, -6.721, 19.002], [-4.994, -5.919, 19.002], [-9.87, -9.931, 19.002], [-7.653, -9.128, 19.002], [-5.437, -8.326, 19.002], [-10.313, -12.338, 19.002], [-8.097, -11.536, 19.002], [-5.88, -10.733, 19.002], [-10.756, -14.746, 19.002], [-8.54, -13.943, 19.002], [-6.324, -13.141, 19.002], [-8.983, -16.35, 19.002], [-6.767, -15.548, 19.002], [-6.767, -8.059, 21.003], [-10.756, -7.256, 21.003], [-8.54, -6.454, 21.003], [-7.21, -10.466, 21.003], [-4.994, -9.664, 21.003], [-8.983, -8.861, 21.003], [-7.654, -12.873, 21.003], [-5.437, -12.071, 21.003], [-9.426, -11.268, 21.003], [-8.097, -15.281, 21.003], [-5.88, -14.478, 21.003], [-9.87, -13.676, 21.003], [-6.324, -16.886, 21.003], [-10.313, -16.083, 21.003]]}, "structure_relaxed_by_DFT": {"cell_angstrom": [[-6.206, 0.0, 0.0], [0.0, -11.234, 0.0], [0.0, 0.0, 26.503]], "elements": ["Ta", "Ta", "Ta", "Ta", "C", "C", "C", "C", "Ta", "Ta", "Ta", "Ta", "Ta", "Ta", "Ta", "Ta", "C", "C", "C", "C", "Ta", "Ta", "Ta", "Ta", "Ta", "Ta", "Ta", "Ta", "C", "C", "C", "C", "Ta", "Ta", "Ta", "Ta", "Ta", "Ta", "Ta", "Ta", "C", "C", "C", "C", "Ta", "Ta", "Ta", "Ta", "Ni", "Ni", "Ni", "Ni", "Ni", "Ni", "Ni", "Ni", "Ni", "Ni", "Ni", "Ni", "Ni", "Ni", "Ni", "Ni", "Ni", "Ni", "Ni", "Ni", "Ni", "Ni", "Ni", "Ni", "Ni", "Ni", "Ni", "Ni", "Ni", "Ni", "Ni", "Ni", "Ni", "Ni", "Ni", "Ni", "Ni", "Ni", "Ni", "Ni", "Ni", "Ni", "Ni", "Ni", "Ni", "Ni", "Ni", "Ni", "Ni", "Ni", "Ni", "Ni", "Ni", "Ni", "Ni", "Ni"], "positions_angstrom": [[-3.102, -4.563, 5.564], [-6.205, -4.563, 5.564], [-1.551, -10.181, 5.564], [-4.654, -10.181, 5.564], [-4.654, -3.072, 5.5], [-1.551, -3.072, 5.5], [-3.103, -8.689, 5.5], [-6.205, -8.689, 5.5], [-3.103, -1.592, 5.847], [-6.206, -1.592, 5.847], [-1.551, -7.21, 5.847], [-4.654, -7.21, 5.847], [-4.654, -3.292, 7.819], [-1.552, -3.292, 7.819], [-3.103, -8.91, 7.819], [-0.0, -8.91, 7.819], [-3.103, -1.761, 7.987], [0.0, -1.761, 7.987], [-1.551, -7.378, 7.987], [-4.654, -7.378, 7.987], [-4.654, -0.232, 8.174], [-1.551, -0.232, 8.174], [-3.103, -5.849, 8.174], [0.0, -5.849, 8.174], [-3.106, -1.984, 10.149], [0.002, -1.996, 10.167], [-1.549, -7.598, 10.164], [-4.658, -7.609, 10.178], [-4.66, -0.459, 10.357], [-1.552, -0.458, 10.344], [-3.099, -6.073, 10.359], [0.002, -6.077, 10.387], [-4.656, -4.557, 10.508], [-1.54, -4.554, 10.515], [-3.107, -10.176, 10.5], [-6.212, -10.167, 10.496], [-4.656, -0.64, 12.546], [-1.542, -0.646, 12.532], [-3.114, -6.255, 12.553], [-6.204, -6.274, 12.618], [-4.639, -4.738, 12.712], [-1.535, -4.729, 12.748], [-3.113, -10.395, 12.728], [-0.028, -10.368, 12.735], [-3.078, -3.241, 12.776], [0.012, -3.246, 12.892], [-1.566, -8.868, 12.804], [-4.664, -8.881, 12.852], [-6.597, -8.069, 14.868], [-10.63, -7.261, 14.791], [-8.38, -6.545, 14.888], [-7.046, -10.503, 14.769], [-4.891, -9.737, 15.128], [-8.905, -8.868, 14.988], [-7.615, -13.016, 14.809], [-5.418, -12.182, 14.95], [-9.33, -11.258, 14.641], [-7.979, -15.417, 14.777], [-5.786, -14.529, 15.228], [-9.862, -13.631, 14.937], [-6.194, -16.937, 15.117], [-10.282, -16.106, 14.686], [-8.048, -7.818, 16.987], [-5.821, -7.023, 17.011], [-9.812, -6.198, 16.893], [-8.498, -10.233, 16.901], [-6.296, -9.423, 16.987], [-10.277, -8.61, 17.025], [-8.937, -12.61, 16.922], [-6.746, -11.83, 16.938], [-10.71, -11.062, 17.0], [-9.395, -15.04, 16.874], [-7.199, -14.241, 17.015], [-4.946, -13.412, 17.072], [-7.618, -16.637, 16.991], [-5.376, -15.86, 17.072], [-9.411, -7.531, 19.009], [-7.195, -6.729, 19.009], [-4.979, -5.926, 19.009], [-9.855, -9.938, 19.009], [-7.638, -9.136, 19.009], [-5.422, -8.334, 19.009], [-10.298, -12.346, 19.009], [-8.082, -11.543, 19.009], [-5.865, -10.741, 19.009], [-10.741, -14.753, 19.009], [-8.525, -13.951, 19.009], [-6.309, -13.148, 19.009], [-8.968, -16.358, 19.009], [-6.752, -15.556, 19.009], [-6.752, -8.066, 21.01], [-10.741, -7.264, 21.01], [-8.525, -6.461, 21.01], [-7.195, -10.473, 21.01], [-4.979, -9.671, 21.01], [-8.968, -8.868, 21.01], [-7.638, -12.881, 21.01], [-5.422, -12.078, 21.01], [-9.411, -11.276, 21.01], [-8.082, -15.288, 21.01], [-5.865, -14.486, 21.01], [-9.855, -13.683, 21.01], [-6.309, -16.893, 21.01], [-10.298, -16.09, 21.01]]}, "notes_on_the_results": {"warnings": ["By PET-MAD's energies of known phases, these two would react, by 0.17 eV an atom. This is their contact before any new phase has grown."]}, "run_times": ["search of a film's placings with PET-MAD (104 atoms): 50 s on 16 vCPUs (Intel Xeon).", "r²SCAN+rVV10 relaxation of a slab (104 atoms): 203 s on 60 vCPUs (Intel Xeon).", "r²SCAN+rVV10 relaxation of a slab, 4 runs (48 to 56 atoms): 54 to 506 s each on 16 vCPUs (Intel Xeon)."]}